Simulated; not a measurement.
{"formula": "K3Bi3MnSe8", "space_group": "R-3m", "property": "magnetic ground state among collinear orders", "method": {"name": "r²SCAN+rVV10", "program": "dft", "known_error": "On insulators without a U in our tests, it told rightly whether a magnet has a net moment or is an antiferromagnet in 124 of 135, missed measured ordered moments by 0.4 μB on average, and gave an order to 9 of 22 that really have none. Its competing phases and elements may have used any of our builds. Put on one zero, their energies agreed within 0.13 meV per atom in nine of ten, but about one magnetic run in fifty ended in another state."}, "notes": ["The moments are spins alone, and a site's is that within a sphere whose radius is about 0.4 of its atom's shortest bond.", "A label such as Se2 counts that element's sites, in the structure's order.", "The values with spin–orbit coupling rest on a further run, with no atom moved and the spins started along c. All the others leave it out.", "Without spin–orbit coupling, the gap in r²SCAN+rVV10 of a compound of Pb, Bi or Po can be far wider than the real one, as it is in PbTe and Bi₂Te₃."], "caution": "Some of these results are doubtful; see the notes after them.", "structure": {"cell": {"a": 8.244, "c": 23.314}, "sites": [["K", "9d", 0.5, 0, 0.5], ["Bi", "9e", 0.5, 0, 0], ["Mn", "3a", 0, 0, 0], ["Se", "6c", 0, 0, 0.2604], ["Se", "18h", 0.1459, 0.8541, 0.0638]], "relaxed_in": "r²SCAN+rVV10", "starting_structure": "a calculated one from the Alexandria database"}, "values": {"magnetic_order": "antiferromagnetic", "kind_of_order_is_decided_in_this_method": true, "net_moment_μB_per_formula_unit": 0.0, "site_moments_μB": {"Mn": [3.35, -3.35], "Se2": [0.07, -0.07]}, "with_spin_orbit": {"sizes_of_spin_moments_μB": {"Mn": 3.34}}, "without_it_on_the_same_k_points": {"sizes_of_spin_moments_μB": {"Mn": 3.35}}, "list_of_orders": [{"order": "the ground state's order (spins opposed in 2/3 of the Mn–Mn pairs at 8.24 Å and 1/3 at 9.11 Å)", "energy_meV_per_magnetic_atom": -10.8}, {"order": "spins opposed in 2/3 of the Mn–Mn pairs at 8.24 Å and 2/3 at 9.11 Å", "energy_meV_per_magnetic_atom": -10.7}, {"order": "spins opposed in none of the Mn–Mn pairs at 8.24 Å and all at 9.11 Å", "energy_meV_per_magnetic_atom": -0.3}, {"order": "parallel spins", "energy_meV_per_magnetic_atom": 0}]}, "ground_state": {"method": "r²SCAN+rVV10", "program": "dft", "energy_above_hull_meV_per_atom": 72}, "notes_on_the_results": {"notes": ["By their coarse meshes of k-points, the list's energies can be several meV off.", "Spins are opposed in 2/3 of the Mn–Mn pairs at 8.24 Å and in 1/3 at 9.11 Å. The spins form alternating (101) layers, 6.8 Å apart. With its spins parallel, the net moment is 3.00 μB per formula unit, which counts the spin outside the spheres too.", "This is the lowest state found from four collinear starts. The list's distances and energies, per Mn, are from rougher runs with fewer k-points, on the structure relaxed from parallel spins. With the full k-points, and relaxed only where that promised a gain, this state lies 9.6 meV per Mn below parallel spins. Relaxing this order promised next to no gain, so its structure is the one to which the parallel start relaxed.", "By our own fit to the orders' energies, the Mn–Mn pairs at 8.24 Å favour opposed spins, yet this order has 1/3 of them parallel. So a non-collinear order, which this search leaves out, is likely to be lower.", "The ground state's band edges weren't searched for again with spin–orbit coupling, so its gap with that may be too wide."]}}